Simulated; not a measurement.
{"formula": "ScMn3C", "space_group": "Pm-3m", "property": "altermagnetism and spin splitting", "method": {"name": "r²SCAN", "program": "dft", "known_error": "Its classing of a given order agreed with a second analysis for all 137 antiferromagnets in our tests, so it is as sure as the calculated order and structure."}, "notes": ["The remaining notes are on the crystal's structure and ground state.", "r²SCAN can give a metal moments that are too large, or that the real one lacks, and can choose the wrong order."], "caution": "The crystal's structure or ground state is in some doubt; see the notes after the results.", "structure": {"cell": {"a": 4.039}, "sites": [["Sc", "1a", 0, 0, 0], ["Mn", "3c", 0, 0.5, 0.5], ["C", "1b", 0.5, 0.5, 0.5]], "relaxed_in": "r²SCAN", "starting_structure": "a calculated one from the Alexandria database"}, "values": {"is_altermagnet": false, "largest_spin_moment_within_a_sphere_μB": 2.69}, "ground_state": {"method": "r²SCAN", "program": "dft", "energy_above_hull_meV_per_atom": 160, "magnetic_order": "antiferromagnetic"}, "notes_on_the_results": {"notes": ["In the calculated order, spins are opposed in 1/4 of the Mn–Mn pairs at 2.86 Å and in half at 4.04 Å. The real crystal's pattern can be another.", "It isn't an altermagnet, since a translation takes one spin's atoms to the other's, which makes the two spins' bands the same at every k-point. None of the orders that were searched is one.", "The remaining notes are on the crystal's structure and ground state.", "In its magnetic order, a distortion strains the crystal by up to 2.1% and shifts atoms by up to 0.10 Å, which is averaged out in the structure that is given."]}}